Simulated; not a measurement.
{"formula": "Fe(H2PO2)3", "space_group": "R-3", "property": "refractive index and optical absorption", "method": {"name": "r²SCAN+rVV10 by independent particles, moved to HSE06's gap, without excitons, local fields, phonons or spin–orbit coupling", "program": "dft", "known_error": "We have no test on magnets, and in our tests on 54 other crystals with direct gaps over 1.2 eV, it missed the refractive index measured below the gap by 3% on average."}, "notes": ["In a magnet one shift for all transitions is crude, and those within an ion's own shell, which colour many such crystals, are missing. Local fields would lower the index and the absorption most for light polarised perpendicular to its chains.", "The onsets share the error of HSE06's gap. In our tests on 44 magnetic insulators of 3d metals, HSE06 missed the measured gap, mostly an edge of absorption, by 0.7 eV on average, and was usually too wide.", "Coordinates of k are in the reciprocal axes of the conventional cell.", "The remaining notes are on the crystal's structure and ground state.", "Without a U, the gap in r²SCAN+rVV10 of a compound with moments on an open d shell can be several times too narrow.", "r²SCAN+rVV10 can choose the wrong magnetic order, or give one to a crystal that really has none."], "structure": {"cell": {"a": 10.761, "c": 9.707}, "sites": [["Fe", "3a", 0, 0, 0], ["Fe", "3b", 0, 0, 0.5], ["H", "18f", 0, 0.3409, 0.4187], ["H", "18f", 0.0698, 0.5049, 0.9046], ["P", "18f", 0.0129, 0.8057, 0.2461], ["O", "18f", 0.0432, 0.1702, 0.6182], ["O", "18f", 0.0538, 0.1739, 0.8839]], "relaxed_in": "r²SCAN+rVV10", "starting_structure": "a measured one from the Crystallography Open Database"}, "values": {"refractive_index_at_long_wavelengths": 1.73, "electronic_permittivity": 3.0, "refractive_index_at_589_nm": 1.76, "refractive_index_at_589_nm_by_polarisation": {"across c": 1.73, "along c": 1.81}, "birefringence_at_long_wavelengths": 0.072, "birefringence_at_589_nm": 0.078, "abbe_number": 35, "onset_of_direct_absorption_at_1_per_μm_eV": 4.2, "onset_above_band_gap_eV": 0.1, "onset_of_direct_absorption_at_10_per_μm_eV": 4.92, "direct_absorption_at_589_nm_per_μm": 0, "efficiency_of_an_ideal_solar_cell_0.5_μm_thick_by_direct_absorption_percent": 0.0}, "ground_state": {"method": "r²SCAN+rVV10", "program": "dft", "energy_above_hull_meV_per_atom": 107, "magnetic_order": "ferrimagnetic"}, "notes_on_the_results": {"notes": ["Every transition is moved up by 1.89 eV, which makes the least direct gap 4.14 eV, as in HSE06. The band gap in HSE06 is 4.10 eV, and without a phonon or the flip of a spin nothing is absorbed between the two.", "The transition across r²SCAN+rVV10's least direct gap, at the zone-boundary point k = (0, 1, 0.5), is forbidden or nearly so: its Kane energy 2|p|²/m is under 0.01 eV. The first transition at that point whose mean Kane energy is 1 eV or more lies 1.01 eV higher.", "The polarisations' onsets lie close together: their spread, from where one reaches 1 per μm to where all do, is 0.05 eV.", "Up to 11 eV, the mean ε₂, smoothed, has 5 peaks, of which the lowest in energy and the most prominent are 0.30 at 4.3 eV, 2.1 at 5.4 eV, 1.4 at 6.3 eV and 3.9 at 10.1 eV.", "The remaining notes are on the crystal's structure and ground state.", "Its volume ends 8% smaller than in the measured structure from which it began. The calculation leaves out thermal and zero-point expansion.", "Its opposed Fe moments are equal, as in an antiferromagnet, and it counts as ferrimagnetic only because no symmetry relates their sites."]}, "run_times": {"this_property": ["HSE06 single point with band energies (32 atoms, 3×3×3 k-mesh, bands at 3 k-points, spin-polarised): 51 s on 16 vCPUs (AMD EPYC).", "r²SCAN+rVV10 single point with independent-particle optics, 2 runs (32 atoms, 144 k-points, spin-polarised): 36 s (1 k-point for the optics, 52 empty bands) and 9.6 min (89 empty bands) on 16 vCPUs (AMD EPYC).", "Together these used 2.9 vCPU-hours."]}}